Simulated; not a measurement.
{"formula": "SrMoO4", "space_group": "I4_1/a", "property": "relaxed structure and ground state", "method": {"name": "BEEF-vdW", "program": "VASP 6.6.1", "in_general": "The crystal is relaxed with density functional theory in VASP, a plane-wave PAW code, using BEEF-vdW, a nonlocal van der Waals functional that was trained on molecules, solids and surfaces, with spin. DFT starts from a learned potential's guess (PET-MAD or PET-OMat) where that lies near the starting structure, and from the starting structure too where the guess goes far. A few collinear magnetic orders are tried wherever a moment survives, and the relaxation keeps the starting symmetry unless such an order lowers it. All this is at 0 K, for perfectly ordered crystals, without zero-point energy, spin–orbit coupling or a Hubbard U. VASP gives the energies, forces and stresses, and our own optimiser moves the atoms and the cell, with the stress corrected for the finite cutoff."}, "values": {"volume_Å3_per_atom": 15.47, "density_g_per_cm3": 4.43, "formation_energy_eV_per_atom": -2.633, "band_gap_eV": 3.73, "least_direct_gap_eV": 3.73, "magnetic_order": "none"}, "structure": {"origin_choice": 2, "cell": {"a": 5.493, "c": 12.309}, "sites": [["Sr", "4a", 0, 0.25, 0.125], ["Mo", "4b", 0, 0.25, 0.625], ["O", "16f", 0.1316, 0.0123, 0.7047]], "relaxed_in": "BEEF-vdW", "starting_structure": "a measured one from the Crystallography Open Database", "before_relaxation": {"space_group": "I4_1/a", "origin_choice": 2, "cell": {"a": 5.395, "c": 12.026}, "sites": [["Sr", "4a", 0, 0.25, 0.125], ["Mo", "4b", 0, 0.25, 0.625], ["O", "16f", 0.1354, 0.0127, 0.7067]]}}, "measured": ["Measured at an unlisted temperature: a = 5.395 Å and c = 12.026 Å (Bernuy-Lopez et al., Chemistry of Materials, 2007; COD 4001303). The relaxed volume is 6.1% larger. In the measured cell, the relaxed fractional coordinates put every atom within 0.04 Å of its measured place."], "notes_on_the_results": {"notes": ["Relaxed SrMoO₄: space group I4_1/a, 12 atoms in the primitive cell, 15.47 Å³ per atom, 4.43 g/cm³", "Neighbours: Sr has 8 O (4 at 2.64 and 4 at 2.67 Å) [SrO₈ triangular dodecahedron]. Mo has 4 O at 1.79 Å [MoO₄ tetrahedron]. O has 1 Mo at 1.79 Å and 2 Sr at 2.64 and 2.67 Å. The shortest Sr–Mo distance is 3.88 Å.", "Formation energy: −2.633 eV per atom, from fcc Sr (space group Fm-3m), bcc Mo (space group Im-3m) and O₂ molecules.", "Magnetism: no moments survive from a start with parallel spins.", "Band gap (BEEF-vdW): 3.73 eV, direct, at Γ."]}, "run_times": {"this_calculation": ["VASP, BEEF-vdW single point, 2 runs (12 atoms): 51 s (32 k-points, spin-polarised, light settings) and 95 s (128 k-points) on 16 vCPUs.", "The learned potential PET-OMat, finite-difference Hessian to precondition DFT's relaxation (12 atoms): 8 s on 4 vCPUs (AMD EPYC).", "VASP, BEEF-vdW relaxation (12 atoms, 32 k-points, 4 steps): 1.9 min on 16 vCPUs (Intel Xeon).", "VASP, BEEF-vdW single point with band energies (12 atoms, 75 k-points, bands at 52 k-points): 93 s on 16 vCPUs (Intel Xeon).", "Together these used 95 vCPU-minutes."]}}